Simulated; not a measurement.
{"formula": "Hf4InSiC2", "space_group": "P-6m2", "property": "Bader charges", "method": {"name": "r²SCAN, with Bader's analysis of the density", "program": "our DFT code", "known_error": "In our tests on over 100 crystals, our DFT code's and VASP's mean charges of an element differed by 0.01 e in the median, and by about 0.3 e at most, in perchlorates, where our DFT code's match a calculation with all the electrons."}, "notes": ["Sites are numbered by element in the order of the structure's list, and are given only where an element's atoms differ by 0.05 e or more.", "A Bader charge is not an oxidation state: in a salt it's usually smaller, and in an alloy it also counts how the atoms share the space.", "Our own script averages the atoms' charges, and gives any maximum of the density on a bond between two like atoms of a non-metal or metalloid to those atoms.", "Electrons between the atoms, as in an electride, count as an atom's unless the density has a maximum there.", "The values leave out spin–orbit coupling."], "values": {"mean_charges_e": {"Hf": 1.67, "In": -0.94, "Si": -1.22, "C": -2.25}, "charges_of_unlike_sites_e": {"Hf1": 1.7, "Hf2": 1.63}, "mean_basin_volumes_Å3": {"Hf": 13.6, "In": 27.3, "Si": 22.7, "C": 14.0}}, "structure": {"cell": {"a": 3.295, "c": 14.054}, "sites": [["Hf", "2g", 0, 0, 0.3528], ["Hf", "2h", "1/3", "2/3", 0.1761], ["In", "1a", 0, 0, 0], ["Si", "1d", "1/3", "2/3", 0.5], ["C", "2i", "2/3", "1/3", 0.2625]], "relaxed_in": "r²SCAN", "starting_structure": "a calculated one from the Open Quantum Materials Database"}, "ground_state": {"method": "r²SCAN", "program": "our DFT code", "energy_above_hull_meV_per_atom": 90, "magnetic_order": "none"}, "run_times": {"this_property": ["Our DFT code, r²SCAN single point with Bader charges (8 atoms, 900 k-points): 55 s on 4 vCPUs (Intel Xeon)."]}}